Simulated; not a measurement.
{"formula": "Pd8In2Bi", "space_group": "C2/m", "property": "plasma frequency and Fermi velocity", "method": {"name": "r²SCAN", "program": "The DFT code and BoltzTraP2 26.3.1", "known_error": "In our tests on 28 metals, its plasma frequencies missed the measured ones by 13% in the median and were mostly too high, most of all in the magnets Fe and FeSn, at 1.7 and 2.6 times the measured."}, "notes": ["BoltzTraP2 interpolated the bands from 2573 irreducible k-points. The sums over the Fermi surface are at 300 K, without spin–orbit coupling. The plasma frequency is Drude's, unscreened. All electrons are taken to have one mean free path λ, which isn't calculated. Correlations that make electrons heavier are left out."], "structure": {"cell": {"a": 14.455, "b": 4.153, "c": 6.348, "beta": 105.62}, "sites": [["Pd", "4i", 0.0939, 0, 0.4635], ["Pd", "4i", 0.1777, 0, 0.9193], ["Pd", "4i", 0.3479, 0, 0.7882], ["Pd", "4i", 0.4621, 0, 0.2723], ["In", "4i", 0.2842, 0, 0.3415], ["Bi", "2a", 0, 0, 0]], "relaxed_in": "r²SCAN", "starting_structure": "a calculated one from the Alexandria database"}, "values": {"plasma_frequency_eV": 4.92, "rms_fermi_velocity_1e5_m_per_s": 5.67, "resistivity_times_mean_free_path_1e-16_ohm_m2": 12.5, "lowest_plasma_frequency_eV": 4.66, "highest_plasma_frequency_eV": 5.26, "resistivity_times_mean_free_path_along_best_axis_1e-16_ohm_m2": 11.5, "resistivity_times_mean_free_path_along_worst_axis_1e-16_ohm_m2": 14.4}, "ground_state": {"method": "r²SCAN", "program": "dft", "energy_above_hull_meV_per_atom": 52, "magnetic_order": "none"}, "notes_on_the_results": {"notes": ["The plasma frequency is 5.26 eV at 6° from the normal to the ab plane, 4.82 along b and 4.66 at 6° from a, with a root mean square of 4.92. On their own k-mesh, these sums have 0.48 states per eV and atom at the Fermi level.", "The resistivity times λ is 11.5 × 10⁻¹⁶ Ω m² at 3° from the normal to the ab plane, 12.0 along b and 14.4 at 3° from a, with a harmonic mean of 12.5."]}, "run_times": {"this_property": ["r²SCAN single point with band energies, 9 runs (11 atoms, 240 k-points): from 15 s (bands at 320 k-points) to 62 s (bands at 858 k-points) on 16 vCPUs, summing to 5.7 min.", "BoltzTraP2, band interpolation and Boltzmann transport, 4 runs (11 atoms, 5 bands): from 6 s (121 irreducible k-points) to 36 s (2,573 irreducible k-points) on 4 vCPUs (AMD EPYC), summing to 56 s.", "Together these used 95 vCPU-minutes."]}}